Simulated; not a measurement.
{"formula": "Sr4LaSe5", "space_group": "I4/mmm", "property": "orbital make-up of the electronic states", "method": {"name": "r²SCAN+rVV10, with Löwdin's projections of the states", "program": "our DFT code", "known_error": "In our tests on 61 crystals, our DFT code and VASP agreed within 0.05 eV on a centre and 1 point on a share nine times in ten, but another choice of orbitals often changes a share by 10 to 60% of itself, and typically moves a centre by 0.1 eV, or by 0.3 for an early metal's d and 0.7 for a metal's p."}, "notes": ["Our DFT code projects the states on free atoms' orbitals, made orthogonal by Löwdin's method, and our own script averages over energy, so counts and shares are approximate.", "A shell's centre is the mean energy of the middle 80% of its filled states, over all its element's atoms, and its marks are the means around their 10% and 90% points. Its count includes its share of the bonds, so a formally empty shell has one too.", "Energies are from the Fermi level, and states are counted down to −12 eV, or −17 for La 5d and Se 4p. A shell may have gaps between its marks, so its centre is a mean and needn't be a level. Weight in a distant band can pull a mark far out, and the centre too.", "Densities of states are of both spins, and are converged to about 5%, except beside narrow peaks and in dips. Those at the Fermi level are averaged over about 0.1 eV, so beside a steep edge they take in its tail.", "The rest of the states lies in shells that aren't named, such as most elements' outer s, or in no orbital, as between the atoms. Most metals' empty p shells aren't projected on, so their neighbours' counts and shares take in part of that weight.", "The empty d shell of Sr is projected on for the shares, and not for the counts.", "The d shells of Sr and La are wide enough to take in part of the neighbours' states, so their weight in the filled states and at the Fermi level can be too high.", "The f shell of La is empty in the free atom, so its count is mixed in from other states, and its weight in the filled states and at the Fermi level depends much on the projection.", "These states are calculated without spin–orbit coupling, which would split Se 4p."], "structure": {"cell": {"a": 4.376, "c": 31.07}, "sites": [["Sr", "4e", 0, 0, 0.1998], ["Sr", "4e", 0, 0, 0.4003], ["La", "2a", 0, 0, 0], ["Se", "2b", 0, 0, 0.5], ["Se", "4e", 0, 0, 0.0987], ["Se", "4e", 0, 0, 0.3002]], "relaxed_in": "r²SCAN+rVV10", "starting_structure": "a calculated one, made by putting other elements into a structure from the Materials Project or the Crystallography Open Database and relaxing it with the learned potential PET-OMat"}, "values": {"filled_shells": {"La 5d": {"electrons_per_atom": 2.1, "centre_eV": null, "lower_mark_eV": null, "upper_mark_eV": -0.2}, "La 4f": {"electrons_per_atom": 0.2, "centre_eV": -2.92, "lower_mark_eV": -4.6, "upper_mark_eV": -0.1}, "Se 4p": {"electrons_per_atom": 5.2, "centre_eV": -3.93, "lower_mark_eV": -4.9, "upper_mark_eV": -3.3}}, "states_at_the_fermi_level_per_eV_per_atom": 0.18, "mean_states_per_eV_per_atom_in_ranges_from_the_fermi_level": {"−1.5 to 0 eV": 0.067, "−0.3 to 0 eV": 0.18, "0 to 0.3 eV": 0.23, "0 to 1.5 eV": 1.09}, "shares_at_the_fermi_level_percent": {"La 5d": 51, "Sr 4d": 29, "La 4f": 9, "Se 4p": 7, "the rest": 4}, "states_at_the_fermi_level_per_eV_per_atom_of_its_element": {"Sr 4d": 0.13, "La 5d": 0.94, "La 4f": 0.16, "Se 4p": 0.024}}, "ground_state": {"method": "r²SCAN+rVV10", "program": "our DFT code", "energy_above_hull_meV_per_atom": 22, "magnetic_order": "none"}, "notes_on_the_results": {"notes": ["Part of La 5d lies far down, among the s bands, which pull its lower mark down to −9.8 eV, and can pull its centre too, which comes out at −3.41 eV, so neither is given as a value.", "Within 1.5 eV of the Fermi level the density of states, per eV and atom and averaged over about 0.1 eV, is highest (3.48) at +1.30 eV. It stays above half of that from +1.12 to +1.48 eV. Unaveraged, it is under 0.002, as in a gap or a very light band, from about −2.64 to −1.24 eV."]}, "run_times": {"this_property": ["Our DFT code, r²SCAN+rVV10 single point with density of states, 2 runs (10 atoms, 8×8×8 k-mesh, 15×15×15 k-mesh for the density of states): 44 to 47 s each on 16 vCPUs (AMD EPYC).", "Of these, the runs added for the analysis of the shells (methods run: r²SCAN+rVV10) used 12 vCPU-minutes.", "Of these, the runs added for the analysis of the Fermi level (methods run: r²SCAN+rVV10) used 13 vCPU-minutes.", "A calculation may also rest on runs that weren't added for it."]}}